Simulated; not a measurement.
{"formula": "ZrFeZn4", "space_group": "F-43m", "property": "magnetic ground state among collinear orders", "method": {"name": "r²SCAN", "program": "dft", "known_error": "On metals of V to Ni other than oxides and halides in our tests, it told rightly whether a magnet has a net moment or is an antiferromagnet in 82 of 96, made strong magnets' net moments 14% too large on average, and gave moments to 13 of 22 that have no magnetic order. Its competing phases and elements may have used any of our builds. Put on one zero, their energies agreed within 0.13 meV per atom in nine of ten, but about one magnetic run in fifty ended in another state."}, "notes": ["The moments are spins alone, and a site's is that within a sphere whose radius is about 0.4 of its atom's shortest bond.", "r²SCAN puts the magnetic metals Cr, Fe and Co too low in energy beside many of their compounds, so one that has been made can seem unstable, most of all where that element is among its competing phases.", "Plain r²SCAN's moments in the antiferromagnetic metals that we tested were about right where the measured ones are large, but 1 to 2 μB too high where those are about 2 μB or less. Plain r²SCAN also gives moments, small or large, to many metals that have no magnetic order."], "caution": "Some of these results are doubtful; see the notes after them.", "structure": {"cell": {"a": 7.068}, "sites": [["Zr", "4a", 0, 0, 0], ["Fe", "4c", 0.25, 0.25, 0.25], ["Zn", "16e", 0.6245, 0.6245, 0.6245]], "relaxed_in": "r²SCAN", "starting_structure": "a calculated one from the Alexandria database"}, "values": {"magnetic_order": "antiferromagnetic", "kind_of_order_is_decided_in_this_method": true, "net_moment_μB_per_formula_unit": 0.0, "site_moments_μB": {"Zr": [0.22, -0.22], "Fe": [2.61, -2.61]}, "list_of_orders": [{"order": "the ground state's order (spins opposed in half of the Fe–Fe pairs at 5.01 Å and all at 7.08 Å)", "energy_meV_per_magnetic_atom": -44}, {"order": "spins opposed in 2/3 of the Fe–Fe pairs at 5.01 Å and 1/3 at 7.08 Å", "energy_meV_per_magnetic_atom": -37}, {"order": "spins opposed in 2/3 of the Fe–Fe pairs at 5.01 Å and none at 7.08 Å", "energy_meV_per_magnetic_atom": -31}, {"order": "parallel spins on Fe with Zr opposed", "energy_meV_per_magnetic_atom": 0}]}, "ground_state": {"method": "r²SCAN", "program": "dft", "energy_above_hull_meV_per_atom": 114}, "notes_on_the_results": {"notes": ["By their coarse meshes of k-points, the list's energies can be several meV off.", "Spins are opposed in half of the Fe–Fe pairs at 5.00 Å and in all at 7.07 Å. The spins form alternating (111) layers, 4.1 Å apart.", "This is the lowest state found from six collinear starts. The list's distances and energies, per Fe, are from rougher runs with fewer k-points, on the structure relaxed from parallel spins. With the two compared states relaxed and with the full k-points, this state lies 42 meV per Fe below the state whose large Fe spins are parallel. The list leaves out the state without moments, which lies at +499.", "In its magnetic order, a distortion strains the crystal by up to 0.5%, which is averaged out in the structure that is given."]}}